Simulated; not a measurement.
{"formula": "La2FeIr2", "space_group": "Immm", "property": "magnetocrystalline anisotropy and orbital moments", "method": {"name": "r²SCAN with spin–orbit coupling, in the projected form, by second variation, summed by tetrahedra", "program": "dft", "known_error": "On 20 ferromagnetic metals in our tests, given their measured structures and orders, it had the measured easy direction for 16 and the anisotropy constant within a factor of two for 10, but another order can reverse its sign. r²SCAN has no unique form for spins that can tilt. On 60 random magnets with small cells, in the DFT code but with smearing, older PAW data and coarser k-meshes, the spin–orbit part in its multicollinear form, which we trust less, differed from the projected form's by a median of 21%, and had the other sign for 6. In the projected form, second variation came within 10% of self-consistent runs for 56 of the 58 of those that had both."}, "notes": ["With so heavy an element, second variation can be a third off a self-consistent result.", "The anisotropy is for 0 K, and includes the dipolar energy. We haven't tested the orbital moments against measurements.", "The remaining notes are on the crystal's structure and ground state.", "r²SCAN puts the magnetic metals Cr, Fe and Co too low in energy beside many of their compounds, so one that has been made can seem unstable, most of all where that element is among its competing phases.", "r²SCAN can give a metal moments that are too large, or that the real one lacks, and can choose the wrong order."], "values": {"anisotropy_constant_MJ_per_m3": 1.95, "anisotropy_energy_meV_per_magnetic_atom": 1.3, "easy_axis": "[1 −0.95 0]", "hard_axis": "c", "direction_is_clear_of_the_k_point_error": true, "orbital_moments_μB": {"spins along [1 −0.95 0]": {"Fe": 0.036, "Ir": 0.019}, "spins along [1 0.52 0]": {"Fe": 0.038, "Ir": -0.008}}}, "structure": {"cell": {"a": 4.164, "b": 5.902, "c": 8.898}, "sites": [["La", "4i", 0, 0, 0.3039], ["Fe", "2b", 0, 0.5, 0.5], ["Ir", "4g", 0, 0.2464, 0]], "relaxed_in": "r²SCAN", "starting_structure": "a calculated one from the Alexandria database"}, "ground_state": {"method": "r²SCAN", "program": "dft", "energy_above_hull_meV_per_atom": 63, "magnetic_order": "antiferromagnetic"}, "notes_on_the_results": {"notes": ["In the calculated order, spins are opposed in all of the Fe–Fe pairs at 4.16 Å and in half at 5.73 Å. The real crystal's pattern can be another.", "Spin–orbit coupling is added to the collinear state by second variation. In r²SCAN the spin moments within atomic spheres are Fe ±3.07 μB.", "The easiest direction is [1 −0.95 0]. Spins along [1 0.52 0] cost 1.33 meV per magnetic atom more, and along c, the hardest, 2.79. The barrier between the first two is K = 1.95 MJ/m³, to within about 0.10 from the k-points and how they are summed. The order has less symmetry than the crystal, and this is for the domain whose spins are reversed by the shortest step along [1 −1 1] and kept by that along [111].", "In meV per magnetic atom, the energy along [1 0.52 0] less that along [1 −0.95 0] is made of +1.23 from spin–orbit coupling in second variation with smearing, +0.11 from removing the smearing and +0.00 from the dipolar fields between the atoms (without a sample's shape). Half the change in each element's spin–orbit energy is La −0.17, Fe +0.10, Ir +0.75. That splits what two elements cause together equally between them, and would add up to the first part if second order were exact. Here the shares add up to +0.69, which is far from it, so they are at best a rough guide to which element causes the anisotropy.", "Orbital moments are means over a site's atoms, projected on orthogonalised (Löwdin) atomic orbitals, in second variation, and positive where parallel to the atom's spin.", "The dipolar part is summed over the spin density of the run without spin–orbit coupling. It leaves out each atom's field on itself, taking an atom to be all the points that lie nearest to it.", "In its projected form, r²SCAN sees the spin density only along the direction that is being tested, so a tilt of the spins away from that direction has no exchange field.", "The finest k-mesh has 1,400 points. The directions' energies are summed on it by tetrahedra, which have no smearing but converge more slowly with the k-mesh. The density, the spin and orbital moments and the elements' shares have a Gaussian smearing of 0.1 eV. The PAW data and the cutoff, of 627 eV, are the defaults of the DFT code."]}, "run_times": {"this_property": ["r²SCAN single point (10 atoms, 175 k-points, spin-polarised): 26 s on 8 vCPUs (Intel Xeon).", "NumPy and SciPy, dipolar sum over the spin density: 5 s on 8 vCPUs (Intel Xeon).", "r²SCAN single point with force-theorem magnetic anisotropy, continued from the converged state (10 atoms, 175 k-points, 1,400-point k-mesh for the non-self-consistent bands, spin-polarised): 7.0 min on 8 vCPUs (Intel Xeon).", "Together these used 60 vCPU-minutes."]}}